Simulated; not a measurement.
{"formula": "CaGa2Se2S2", "space_group": "Cccm", "property": "electric field gradients and quadrupole couplings", "method": {"name": "r²SCAN", "program": "dft", "known_error": "In our tests on 74 crystals, 83 quadrupole couplings of various elements lay typically 10% from the measured ones, and within 25% four times in five, though small ones can be far off."}, "notes": ["The gradients are for atoms at rest. Vzz is the tensor's principal value of largest size. A coupling is the size of eQVzz/h, for the isotope's tabulated quadrupole moment Q (Stone, IAEA, INDC(NDS)-0833, 2021).", "The remaining notes are on the crystal's structure and ground state.", "The gap in r²SCAN is typically 20 to 30% too narrow, by our tests."], "caution": "Some of these results are doubtful; see the notes after them.", "structure": {"cell": {"a": 6.151, "b": 10.513, "c": 10.366}, "sites": [["Ca", "4a", 0, 0, 0.25], ["Ga", "8l", 0.0088, 0.2627, 0], ["Se", "8l", 0.2326, 0.9226, 0], ["S", "8k", 0.25, 0.25, 0.168]], "relaxed_in": "r²SCAN", "starting_structure": "a calculated one, made by putting other elements into a structure from the Materials Project or the Crystallography Open Database and relaxing it with the learned potential PET-OMat"}, "values": {"sites": {"Ca": {"Vzz_1e21_V_per_m2": -1.49, "asymmetry": 0.35, "isotope": "43Ca", "quadrupole_coupling_size_MHz": 1.47, "highest_NQR_line_MHz": 0.311}, "Ga": {"Vzz_1e21_V_per_m2": 2.86, "asymmetry": 0.96, "Vzz_axis": "at 82° to its shortest bond (to S)", "isotope": "69Ga", "quadrupole_coupling_size_MHz": 11.8, "highest_NQR_line_MHz": 6.76}, "Se": {"Vzz_1e21_V_per_m2": -20.0, "asymmetry": 0.61}, "S": {"Vzz_1e21_V_per_m2": -8.66, "asymmetry": 0.53, "isotope": "33S", "quadrupole_coupling_size_MHz": 14.5, "highest_NQR_line_MHz": 7.6}}}, "ground_state": {"method": "r²SCAN", "program": "dft", "energy_above_hull_meV_per_atom": 27, "magnetic_order": "none"}, "notes_on_the_results": {"notes": ["By Löwdin's projections, Ga's p orbital along the axis of Vzz holds 0.57 electrons, and the two across it 0.56 each on average. These counts move charge from anions to cations, so they compare only between sites with like neighbours, and to about 0.03 electron. In our tests an imbalance of under 0.2 electron followed the gradient poorly.", "Where the asymmetry is near 1, Vzz's sign and axis say little."]}, "run_times": {"this_property": ["r²SCAN single point with electric field gradients (14 atoms, 108 k-points): 16 s on 4 vCPUs (AMD EPYC).", "r²SCAN single point (14 atoms, 108 k-points): 22 s on 4 vCPUs (AMD EPYC).", "Together these used 2.5 vCPU-minutes."]}}